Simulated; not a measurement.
{"property": "how strain changes a hop's barrier", "host": "bixbyite Y2O3", "formula": "Y2O3", "defect": "an interstitial Au", "symbol": "Au_i", "method": "Plane-wave PAW DFT, in a supercell of 160 sites with one k-point away from Γ, Gaussian smearing of 0.01 eV and no symmetry, at 0 K and without vibrations, dispersion or spin–orbit coupling. The starts are the lowest form and the highest saddle of the lowest path for long-range travel that a search with elastic bands had found in r²SCAN, without strain and with an older build. r²SCAN relaxed the atoms to 0.005 eV/Å without strain, and to 0.01 at each strain of the series. The saddle, to twice those forces, came from a minimum-mode search that tested its curvature and order once but not its ends, and was mostly followed by relaxations across that mode and our own Newton steps along it. HSE06 and PBEsol each moved the atoms again, without strain. Each method has its own lattice and elastic constants, and its cutoff's middle is 570 eV in r²SCAN, 510 eV in HSE06 and 510 eV in PBEsol. Each relaxed cell was searched for lower electronic states. A strained one starts from the unstrained structure and magnetic order, so another form may come lower under strain. Dipoles come from the stress less the perfect supercell's, averaged over the defect's own symmetry. Charged formation energies have Kumagai and Oba's correction, with r²SCAN's static permittivity and its slope in the strain. Their dipoles take the band edge's own slope, in place of the program's estimated offset. A barrier is a plain difference of energies.", "known_error": "This kind missed its check against measurements. The main methods missed five measured migration volumes, all small, by 93% of their mean size on average. Only one was in a host with a gap, germanium, where r²SCAN has the right sign but over twice the size. No saddle's anisotropy was checked. A migration volume can depend on the supercell's size, mostly in oxides and Ge. In r²SCAN a larger supercell changed 13 of 77 migration volumes by over 10% and 0.5 Å³, with a median of 19% among those. Ten of them were among the 32 in oxides, and two among the five in Ge.", "definitions": "Strain and stress are positive in tension. The conventional cell's a lies along x and its b in the plane of x and y, and tensors are listed as xx, yy, zz, yz, xz and xy. The elastic dipole is minus the formation energy's slope in the strain, with the atoms' chemical potentials fixed. The relaxation volume is that energy's slope in the pressure, where 1 Å³ is 6.24 meV/GPa. It's the crystal's change of volume at a fixed number of sites. An atom's listed neighbours are only its nearest, and may leave out bonds that are over about a tenth longer. A charged defect's values depend on where its electrons go, and have the Fermi level tied to the valence band's top unless they name the conduction band. Where a strain splits either edge, dipoles and slopes take its mean. The barrier is the saddle's energy over the lowest form's, which needn't lie beside it, and leaves out the defect's formation. The migration dipole is the saddle's less the mean over the lowest form's orientations, and a positive migration volume means that pressure raises the barrier. Under biaxial strain the crystal is a film on the named plane with a free face, and under uniaxial stress a bar along the named direction with free sides, both by linear elasticity. Slopes are for the printed orientation under each equivalent plane or direction. The series takes at each sign the one that lowers the energy most, as if the defect could turn, and does so for the form and the saddle separately, so it gives the easiest copy of this hop, which needn't be enough for long-range travel. The barrier's slopes hold only while a strain splits the lowest form's orientations by less than kT.", "notes": ["This charge needn't be the stable one at a given Fermi level.", "At a biaxial strain of -2% in r²SCAN, the saddle may have changed its form, as an atom moved 0.54 Å.", "At a biaxial strain of +1% in r²SCAN, the saddle may have changed its form, as an atom moved 0.27 Å and its energy is 21 meV lower than the stresses account for.", "At a biaxial strain of +2% in r²SCAN, the saddle may have changed its form, as an atom moved 0.37 Å.", "The series has no value for the saddle at a uniaxial strain of -1%, since the search left this saddle."], "host_crystal": {"space_group": "Ia-3", "a_b_c_Å": {"r²SCAN": [10.609, 10.609, 10.609], "HSE06": [10.587, 10.587, 10.587], "PBEsol": [10.544, 10.544, 10.544]}, "volume_per_atom_Å3": {"r²SCAN": 14.93, "HSE06": 14.83, "PBEsol": 14.65}, "bulk_modulus_GPa": {"r²SCAN": 149, "HSE06": 149, "PBEsol": 149}, "elastic_constants_in_r²SCAN_GPa": {"C11": 223, "C12": 112, "C44": 75}, "band_gap_eV": {"r²SCAN": 4.67, "HSE06": 5.69, "PBEsol": 4.12}, "gap_under_pressure_meV_per_GPa": {"r²SCAN": 27.2, "HSE06": 28.9, "PBEsol": 25.6}}, "lowest_form": {"charge": 1, "net_spin_μB": 0, "structure_in_r²SCAN": {"point_group_within_0.1_Å": "1", "in_words": "One Au lies between the sites, with 2 O at 2.01 to 2.04 Å, 1 Y at 2.60 Å and 1 Y at 2.81 Å. The host's other largest moves are Y by 0.78 Å and O by 0.43 Å.", "nearest_atoms_Å": ["Au 0.00 0.00 0.00", "O -1.67 1.12 0.05", "O 1.24 -1.58 -0.37", "Y -0.66 -0.84 -2.37", "Y 2.40 -0.49 1.37"]}, "Bader_charges_and_volumes_in_r²SCAN": "Au +0.25 e and 19.4 Å³; the perfect host's O -1.47 e and 16.2 Å³; the perfect host's Y +2.21 e and 12.9 Å³", "elastic_dipole_eV": {"r²SCAN": [14.0, 16.4, 13.0, 5.1, 3.3, -2.1], "HSE06": [14.3, 16.7, 13.3, 5.0, 3.4, -2.1], "PBEsol": [13.8, 16.1, 12.6, 5.0, 3.1, -1.8]}, "relaxation_volume_Å3": {"r²SCAN": 15.6, "HSE06": 15.9, "PBEsol": 15.3}, "relaxation_volume_with_the_Fermi_level_at_the_conduction_band_Å3": {"r²SCAN": 19.9, "HSE06": 20.5, "PBEsol": 19.4}}, "saddle": {"charge": 1, "net_spin_μB": 0, "structure_in_r²SCAN": {"point_group_within_0.1_Å": "1", "in_words": "One Au lies between the sites, with 4 O at 2.29 to 2.46 Å, 4 Y at 2.61 to 2.85 Å and 1 O at 2.69 Å. The host's other largest moves are Y by 0.51 Å.", "nearest_atoms_Å": ["Au 0.00 0.00 0.00", "O 2.26 0.30 -0.17", "O -0.44 -2.28 -0.01", "O 0.10 0.28 -2.44", "O -0.21 0.33 2.43", "Y 1.39 -1.41 1.70", "O -2.69 -0.11 -0.04", "Y -1.65 -1.23 -1.76", "Y 1.22 2.04 -1.36", "Y -1.92 1.57 1.40"]}, "Bader_charges_and_volumes_in_r²SCAN": "Au +0.27 e and 18.4 Å³", "elastic_dipole_eV": {"r²SCAN": [12.8, 14.7, 12.2, -1.8, 2.0, 1.6], "HSE06": [12.9, 14.6, 11.8, -2.0, 2.1, 1.6], "PBEsol": [13.1, 14.4, 11.6, -1.8, 1.7, 1.3]}, "relaxation_volume_Å3": {"r²SCAN": 14.3, "HSE06": 14.1, "PBEsol": 14.0}, "relaxation_volume_with_the_Fermi_level_at_the_conduction_band_Å3": {"r²SCAN": 18.6, "HSE06": 18.7, "PBEsol": 18.1}}, "hop": {"largest_moves_between_its_ends": "Au by (1.3, 0.1, -1.2) Å", "barrier_eV": {"r²SCAN": 0.68, "HSE06": 0.67, "PBEsol": 0.65}, "migration_dipole_eV": {"r²SCAN": [-1.7, 0.3, -2.3, -1.8, 2.0, 1.6], "HSE06": [-1.8, -0.2, -2.9, -2.0, 2.1, 1.6], "PBEsol": [-1.1, 0.2, -2.5, -1.8, 1.7, 1.3]}, "migration_volume_Å3": {"r²SCAN": -1.3, "HSE06": -1.7, "PBEsol": -1.2}, "slopes_of_the_barrier": {"meV_per_%_of_biaxial_strain": {"(0 0 1)": {"r²SCAN": -9, "HSE06": -9, "PBEsol": -17}, "(0 1 0)": {"r²SCAN": 42, "HSE06": 46, "PBEsol": 39}, "(1 0 0)": {"r²SCAN": 4, "HSE06": 13, "PBEsol": 12}}, "meV_per_%_of_strain_under_uniaxial_stress": {"[1 1 0]": {"r²SCAN": -23, "HSE06": -23, "PBEsol": -23}, "[1 -1 0]": {"r²SCAN": 16, "HSE06": 16, "PBEsol": 9}, "[1 0 -1]": {"r²SCAN": 41, "HSE06": 44, "PBEsol": 35}, "[1 0 1]": {"r²SCAN": -7, "HSE06": -7, "PBEsol": -4}, "[0 1 -1]": {"r²SCAN": -20, "HSE06": -19, "PBEsol": -16}, "[0 1 1]": {"r²SCAN": 23, "HSE06": 29, "PBEsol": 26}}}, "classical_rates_with_an_assumed_prefactor_of_1e13_per_s": {"at_400_°C": {"log10_of_hops_per_s": {"r²SCAN": 7.9, "HSE06": 8.0, "PBEsol": 8.1}, "factor_at_1_GPa_of_pressure": {"r²SCAN": 1.2, "HSE06": 1.2, "PBEsol": 1.1}, "range_of_the_methods_in_decades": 0.2}}}, "agreement_of_the_methods": "Each of the defect's volumes and slopes has 3 methods. Of the 13 that aren't close to zero, they agree on every sign, and their range is a median 19% of the largest size.", "series_in_r²SCAN": {"hydrostatic_pressure": {"volume_change_%": [-1.5, 0.0, 1.5], "pressure_GPa": [2.31, 0.0, -2.16], "lowest_form": {"mean_distance_from_Au_to_its_2_nearest_O_Å": [2.02, 2.025, 2.029]}, "saddle": {"mean_distance_from_Au_to_its_4_nearest_O_Å": [2.369, 2.381, 2.394]}, "barrier_eV": [0.662, 0.679, 0.699]}, "biaxial_strain_on_(0 0 1)_unless_another_is_named": {"strain_%": [-2.0, -1.0, 0.0, 1.0, 2.0], "stress_GPa": [-4.7, -2.29, 0.0, 2.16, 4.2], "volume_change_per_unit_strain": 0.99, "lowest_form": {"plane": ["(0 1 0)", "(0 1 0)", null, "(0 0 1)", "(0 0 1)"], "mean_distance_from_Au_to_its_2_nearest_O_Å": [2.025, 2.025, 2.025, 2.034, 2.044]}, "saddle": {"plane": ["(0 1 0)", "(0 1 0)", null, "(0 0 1)", "(0 0 1)"], "mean_distance_from_Au_to_its_4_nearest_O_Å": [2.336, 2.333, 2.381, 2.332, 2.324]}, "barrier_eV": [0.618, 0.663, 0.679, 0.639, 0.578]}, "uniaxial_stress_along_[1 1 0]_unless_another_is_named": {"strain_%": [-1.0, 0.0, 1.0], "stress_GPa": [-1.81, 0.0, 1.76], "volume_change_per_unit_strain": 0.4, "lowest_form": {"direction": ["[0 1 -1]", null, "[0 1 1]"], "mean_distance_from_Au_to_its_2_nearest_O_Å": [2.026, 2.025, 2.026]}, "saddle": {"mean_distance_from_Au_to_its_4_nearest_O_Å": [null, 2.381, 2.343]}, "barrier_eV": [null, 0.679, 0.691]}}, "run_times": ["r²SCAN relaxation and search for lower states of the perfect supercell, in the DFT code (160 atoms): 117 s on 16 vCPUs (AMD EPYC).", "r²SCAN relaxation and search for lower states, in the DFT code (161 atoms): 314 s on 16 vCPUs (AMD EPYC 9755).", "r²SCAN relaxations and searches for lower states under strain of the perfect supercell, in the DFT code, 7 runs (160 atoms): 238 to 550 s each on 16 vCPUs (AMD EPYC).", "r²SCAN relaxations and searches for lower states under strain, in the DFT code (161 atoms): 2,376 s on 16 vCPUs (AMD EPYC 9755).", "r²SCAN saddle search and search for lower states, in the DFT code (161 atoms): 993 s on 16 vCPUs (AMD EPYC 9755).", "r²SCAN saddle searches and searches for lower states under strain, in the DFT code (161 atoms): 7,611 s on 16 vCPUs (AMD EPYC 9755).", "HSE06 relaxation and search for lower states of the perfect supercell, in the DFT code (160 atoms): 39 s on one H200.", "HSE06 relaxation and search for lower states, in the DFT code (161 atoms): 46 s on one H100.", "HSE06 saddle search and search for lower states, in the DFT code (161 atoms): 46 s on one H100.", "PBEsol relaxation and search for lower states of the perfect supercell, in the DFT code (160 atoms): 136 s on 8 vCPUs (AMD EPYC).", "PBEsol relaxation and search for lower states, in the DFT code (161 atoms): 304 s on 8 vCPUs (AMD EPYC 9755).", "PBEsol saddle search and search for lower states, in the DFT code (161 atoms): 296 s on 8 vCPUs (AMD EPYC 9755)."]}